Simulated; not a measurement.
{"material": "Ir(111) on MoO₃(100) (molybdite structure)", "family": "metal films on oxides and halides", "design": {"metal": "Ir(111)", "substrate": "MoO3(100)"}, "interface": "Ir(111) on MoO₃(100) (molybdite structure)", "metal_structure": "fcc", "model": "A clean film on a clean face, at 0 K. It is strained to a common cell with at least six of its atoms to a layer, and never to a smaller one or a multiple of that, even where the two lattices match, so it usually meets the face at many different sites. The work of adhesion is the work to part them, or twice the metal's surface energy if that is less. The contact angle follows from it by the Young–Dupré equation.", "method": "r²SCAN+rVV10 with PAW at 450 eV, in the DFT code. The learned potential PET-MAD searched for the face's reconstruction and the film's placing, and DFT relaxed the lowest that it found, with the ceramic's lower half held and the film's outer layers rigid. There is no dipole correction. Each material's crystal and surface energy, and an insulator's band edges, were calculated once beforehand, and aren't among this design's timed runs.", "check_against_measurements": {"summary": "The work of adhesion was compared with published wetting, mostly read at second hand (Harding 1970, Ogino 1973, Li 1992, Gladkikh 2015, and others). Nearly all is of liquid drops, whose works were divided by 0.78, the median ratio of the liquids' measured tensions to the calculated surface energies. On 46 pairs, changes were 0.73 J/m² off, against 0.84 for predicting none, but changes of substrate alone were no better than predicting none, and Fe, Co and Ni on silica came out about 1 J/m² too low. So the least change is supported only for a change of metal. A single contact angle, fitted to all pairs, does better, at 0.60. Pairs that reacted in the laboratory were left out, though some are allowed here, such as Ti on MgO. The angle was not scored, and the height and the barrier are unchecked. Three pairs that were found later, on Y₂O₃ and BaTiO₃, were missed by 0.4 to 0.6 J/m², and leave those figures nearly as they are. Only 16 of the listed crystals were compared, so the rest are unchecked, as are films of Sb, Bi and compounds.", "properties": {"work of adhesion": {"bar": "missed, with an error in a change of 0.73 J/m² where at most 0.45 was allowed, and 73% of signs right where 80% were needed", "least_change_taken_as_resolved": "0.8 J/m²"}}, "failed": {"a work of adhesion's change between two substrates": "an error in a change of 0.68 J/m², against a bar of 0.45 and 0.60 for predicting no change"}}, "warnings": ["A barrier below about 1 eV may be no barrier at all, since r²SCAN's Fermi level stops near its own conduction edge, which lies up to 0.8 eV below HSE06's.", "There is no Hubbard U, and no spin unless the metal is a magnet, so electrons that pass to the oxide's cations are poorly described."], "work_of_adhesion_J_per_m2": 0.84, "work_to_part_J_per_m2": 0.84, "work_to_part_before_sides_relax_J_per_m2": 1.35, "work_to_part_by_PET_MAD_J_per_m2": 0.71, "given_back_as_sides_relax_J_per_m2": {"film": 0.09, "ceramic": 0.43}, "contact_angle_degrees": 135, "metal_surface_energy_J_per_m2": 2.91, "ceramic_surface_energy_mean_of_both_faces_J_per_m2": 0.21, "first_layer_above_highest_ceramic_atom_angstrom": 2.03, "first_layer_to_nearest_ceramic_atom": {"Ir–O": {"least_angstrom": 2.0, "mean_angstrom": 2.66, "film_atoms": 9, "film_atoms_near_the_least": 4, "near_means_within_angstrom": 0.35}, "Ir–Mo": {"least_angstrom": 3.74, "mean_angstrom": 4.07, "film_atoms": 9, "film_atoms_near_the_least": 4, "near_means_within_angstrom": 0.35}}, "in_the_top_angstrom_of_a_cell_of_the_bare_face": "1 O", "area_angstrom2": 57.4, "film_principal_strains": [0.0439, -0.0398], "angle_as_laid_between_film_shortest_in_plane_bond_and_face_shortest_repeat_degrees": 28.0, "k_mesh": [4, 4, 1], "electron_barrier_with_HSE06_edges_eV": 0.41, "ceramic_HSE06_gap_on_its_mesh_eV": 3.27, "barrier_range_over_the_middle_atoms_eV": 0.56, "barrier_definition": "The bulk's HSE06 conduction edge, lined up on the electrostatic potential at the slab's middle atoms, less the slab's r²SCAN+rVV10 Fermi level. The range is the span of those atoms' line-ups. That span is between single sites of a thin, relaxed slab, and isn't the mean's error. In 173 test designs the innermost atoms alone moved the mean by at most about 0.25 eV.", "bulk_HSE06_and_r2SCAN_edges_seconds_on_16_CPUs": 131, "crystals": ["MoO₃ is indexed in Pnma, with a = 13.792 Å, b = 3.677 Å, c = 3.905 Å, as DFT relaxed it."], "structure_relaxed_by_PET_MAD": {"cell_angstrom": [[0.0, 7.81, 0.0], [-7.353, -3.905, 0.0], [0.0, 0.0, 32.949]], "elements": ["O", "O", "O", "O", "Mo", "Mo", "Mo", "Mo", "O", "O", "O", "O", "O", "O", "O", "O", "O", "O", "O", "O", "O", "O", "O", "O", "Mo", "Mo", "Mo", "Mo", "O", "O", "O", "O", "O", "O", "O", "O", "Mo", "Mo", "Mo", "Mo", "O", "O", "O", "O", "O", "O", "O", "O", "O", "O", "O", "O", "O", "O", "O", "O", "Mo", "Mo", "Mo", "Mo", "O", "O", "O", "O", "Ir", "Ir", "Ir", "Ir", "Ir", "Ir", "Ir", "Ir", "Ir", "Ir", "Ir", "Ir", "Ir", "Ir", "Ir", "Ir", "Ir", "Ir", "Ir", "Ir", "Ir", "Ir", "Ir", "Ir", "Ir", "Ir", "Ir", "Ir", "Ir", "Ir", "Ir", "Ir", "Ir", "Ir", "Ir", "Ir"], "positions_angstrom": [[-0.921, 2.086, 5.5], [-0.921, 5.991, 5.5], [-4.598, -1.819, 5.5], [-4.598, 2.086, 5.5], [-0.921, 2.25, 7.159], [-0.921, 6.155, 7.159], [-4.598, -1.655, 7.159], [-4.598, 2.25, 7.159], [-0.921, 0.08, 7.38], [-0.921, 3.985, 7.38], [-4.598, 3.985, 7.38], [-4.598, 0.08, 7.38], [-2.76, 1.951, 7.696], [-2.76, 5.856, 7.696], [-6.436, -1.954, 7.696], [-6.436, 1.951, 7.696], [-0.921, 1.953, 9.528], [-0.921, 5.858, 9.528], [-4.597, -1.952, 9.528], [-4.597, 1.953, 9.528], [-2.759, 3.826, 9.838], [-2.759, -0.08, 9.838], [-6.436, -0.08, 9.838], [-6.436, 3.826, 9.838], [-2.759, 1.65, 10.062], [-2.759, 5.555, 10.062], [-6.435, -2.256, 10.062], [-6.435, 1.65, 10.062], [-2.758, 1.818, 11.723], [-2.758, 5.723, 11.723], [-6.434, -2.087, 11.723], [-6.434, 1.818, 11.723], [-0.921, 3.756, 12.539], [-0.92, -0.147, 12.566], [-4.589, -0.115, 12.564], [-4.607, 3.786, 12.565], [-0.921, 3.596, 14.189], [-0.921, -0.296, 14.218], [-4.594, -0.3, 14.217], [-4.6, 3.605, 14.218], [-0.92, 1.856, 14.446], [-0.919, 5.766, 14.462], [-4.562, -2.043, 14.428], [-4.628, 1.863, 14.434], [-2.741, 0.024, 14.845], [-2.737, 3.841, 14.825], [-6.453, 3.933, 14.846], [-6.456, -0.068, 14.824], [-0.917, 3.813, 16.788], [-0.92, 0.019, 16.739], [-4.608, -0.045, 16.499], [-4.585, 3.868, 16.499], [-2.816, 1.976, 17.157], [-2.711, 5.899, 16.74], [-6.378, -1.929, 17.174], [-6.48, 1.996, 16.723], [-2.794, 0.231, 17.085], [-2.78, 4.199, 17.063], [-6.402, 4.137, 17.085], [-6.414, 0.3, 17.06], [-3.036, -0.218, 18.756], [-3.056, 4.267, 18.783], [-6.155, 3.667, 18.75], [-6.13, 0.386, 18.779], [-10.753, 0.695, 20.776], [-5.93, 3.337, 20.765], [-10.657, 5.924, 20.943], [-8.306, 2.018, 20.917], [-5.911, 8.511, 20.787], [-10.743, 3.341, 20.758], [-8.284, 7.211, 20.929], [-5.824, 5.924, 20.936], [-8.287, 4.638, 20.928], [-11.483, 2.02, 22.977], [-6.667, 4.616, 23.08], [-11.613, -0.569, 23.024], [-9.127, 3.323, 23.088], [-6.618, 2.02, 23.007], [-11.608, 4.61, 23.021], [-9.129, 0.719, 23.087], [-6.669, 7.234, 23.083], [-9.114, 5.926, 23.105], [-5.081, 7.229, 25.235], [-7.532, 5.927, 25.235], [-5.081, 4.626, 25.235], [-9.983, 4.626, 25.235], [-7.532, 3.324, 25.235], [-5.081, 2.022, 25.235], [-9.983, 2.022, 25.235], [-7.532, 0.721, 25.235], [-9.983, -0.581, 25.235], [-10.8, 0.72, 27.449], [-5.898, 3.324, 27.449], [-10.8, 5.927, 27.449], [-8.349, 2.022, 27.449], [-5.898, 8.531, 27.449], [-10.8, 3.324, 27.449], [-8.349, 7.229, 27.449], [-5.898, 5.927, 27.449], [-8.349, 4.626, 27.449]]}, "structure_relaxed_by_DFT": {"cell_angstrom": [[0.0, 7.81, 0.0], [-7.353, -3.905, 0.0], [0.0, 0.0, 32.949]], "elements": ["O", "O", "O", "O", "Mo", "Mo", "Mo", "Mo", "O", "O", "O", "O", "O", "O", "O", "O", "O", "O", "O", "O", "O", "O", "O", "O", "Mo", "Mo", "Mo", "Mo", "O", "O", "O", "O", "O", "O", "O", "O", "Mo", "Mo", "Mo", "Mo", "O", "O", "O", "O", "O", "O", "O", "O", "O", "O", "O", "O", "O", "O", "O", "O", "Mo", "Mo", "Mo", "Mo", "O", "O", "O", "O", "Ir", "Ir", "Ir", "Ir", "Ir", "Ir", "Ir", "Ir", "Ir", "Ir", "Ir", "Ir", "Ir", "Ir", "Ir", "Ir", "Ir", "Ir", "Ir", "Ir", "Ir", "Ir", "Ir", "Ir", "Ir", "Ir", "Ir", "Ir", "Ir", "Ir", "Ir", "Ir", "Ir", "Ir", "Ir", "Ir"], "positions_angstrom": [[-0.921, 2.086, 5.5], [-0.921, 5.991, 5.5], [-4.598, -1.819, 5.5], [-4.598, 2.086, 5.5], [-0.921, 2.25, 7.159], [-0.921, 6.155, 7.159], [-4.598, -1.655, 7.159], [-4.598, 2.25, 7.159], [-0.921, 0.08, 7.38], [-0.921, 3.985, 7.38], [-4.598, 3.985, 7.38], [-4.598, 0.08, 7.38], [-2.76, 1.951, 7.696], [-2.76, 5.856, 7.696], [-6.436, -1.954, 7.696], [-6.436, 1.951, 7.696], [-0.921, 1.953, 9.528], [-0.921, 5.858, 9.528], [-4.597, -1.952, 9.528], [-4.597, 1.953, 9.528], [-2.759, 3.826, 9.838], [-2.759, -0.08, 9.838], [-6.436, -0.08, 9.838], [-6.436, 3.826, 9.838], [-2.759, 1.65, 10.062], [-2.759, 5.555, 10.062], [-6.435, -2.256, 10.062], [-6.435, 1.65, 10.062], [-2.758, 1.818, 11.723], [-2.758, 5.723, 11.723], [-6.434, -2.087, 11.723], [-6.434, 1.818, 11.723], [-0.92, 3.765, 12.534], [-0.92, -0.142, 12.556], [-4.589, -0.103, 12.551], [-4.598, 3.801, 12.552], [-0.918, 3.634, 14.192], [-0.918, -0.259, 14.215], [-4.594, -0.249, 14.212], [-4.595, 3.657, 14.213], [-0.919, 1.872, 14.42], [-0.918, 5.783, 14.439], [-4.559, -2.017, 14.41], [-4.628, 1.888, 14.411], [-2.738, 0.015, 14.844], [-2.734, 3.831, 14.83], [-6.451, 3.921, 14.84], [-6.454, -0.074, 14.825], [-0.917, 3.826, 16.769], [-0.918, 0.044, 16.718], [-4.602, -0.016, 16.481], [-4.587, 3.892, 16.483], [-2.814, 1.968, 17.202], [-2.7, 5.889, 16.748], [-6.373, -1.935, 17.204], [-6.49, 1.985, 16.739], [-2.792, 0.207, 17.085], [-2.781, 4.174, 17.067], [-6.397, 4.114, 17.085], [-6.406, 0.272, 17.066], [-3.056, -0.247, 18.752], [-3.081, 4.297, 18.781], [-6.135, 3.654, 18.75], [-6.109, 0.404, 18.777], [-10.709, 0.71, 20.738], [-5.89, 3.348, 20.732], [-10.654, 5.93, 20.87], [-8.279, 2.029, 20.861], [-5.879, 8.524, 20.742], [-10.709, 3.347, 20.729], [-8.278, 7.222, 20.868], [-5.851, 5.932, 20.865], [-8.285, 4.647, 20.866], [-11.541, 2.024, 22.939], [-6.655, 4.628, 23.013], [-11.606, -0.581, 22.967], [-9.142, 3.323, 23.015], [-6.656, 2.024, 22.969], [-11.602, 4.626, 22.964], [-9.146, 0.728, 23.013], [-6.657, 7.231, 23.018], [-9.133, 5.931, 23.036], [-5.085, 7.234, 25.17], [-7.536, 5.932, 25.17], [-5.085, 4.63, 25.17], [-9.987, 4.63, 25.17], [-7.536, 3.329, 25.17], [-5.085, 2.027, 25.17], [-9.987, 2.027, 25.17], [-7.536, 0.725, 25.17], [-9.987, -0.576, 25.17], [-10.804, 0.725, 27.384], [-5.902, 3.329, 27.384], [-10.804, 5.932, 27.384], [-8.353, 2.027, 27.384], [-5.902, 8.536, 27.384], [-10.804, 3.329, 27.384], [-8.353, 7.234, 27.384], [-5.902, 5.932, 27.384], [-8.353, 4.63, 27.384]]}, "notes_on_the_results": {"warnings": ["The ceramic itself would cleave for less than the work of adhesion, at 0.42 J/m²."]}, "run_times": ["search of a film's placings with PET-MAD (100 atoms): 93 s on 16 vCPUs (AMD EPYC).", "r²SCAN+rVV10 relaxation of a slab, 5 runs (36 to 100 atoms): 42 to 591 s each on 16 vCPUs (AMD EPYC, Intel Xeon).", "r²SCAN+rVV10 levels of a slab (100 atoms): 127 s on 16 vCPUs (AMD EPYC)."]}